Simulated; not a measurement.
{"film": "Ir", "face": "Ir(111)", "precursor": "Ir(CH2CHCH2)(CO)3", "co_reactants": ["N2H4"], "about": "A calculated cycle of thermal atomic layer deposition (ALD), in growth on one face of the film itself, so it says nothing of nucleation on another material. Its values are calculated, and use a measurement only where they say so. The precursor and the process may never have been tried, and volatility wasn't calculated. * marks an adsorbed species, (g) a gas and (s) a solid. Formulas show which atoms are joined, and no multiple bonds.", "caveat": "In rev-vdW-DF2's tests of this slab with Cl, CO and an adatom, a finer k-mesh than the energies' moved an energy of adsorption by up to 0.02 eV (1.0%), a wider cell (where the site was the same) by 0.05 eV (2.3%), and more held layers by 0.06 eV (2.9%), where the percentages are of those energies' mean size.", "series": ["Thermal ALD on Ir(111) with N2H4, in which the metal's precursor changes", "Thermal ALD on Ir(111) from Ir(CH2CHCH2)(CO)3, in which the co-reactant changes", "Thermal ALD from Ir(CH2CHCH2)(CO)3 and N2H4, in which the film or its face changes"], "method": {"slab": "The slab was cut from the crystal at rev-vdW-DF2's lattice (a = 3.859 Å), and is 11.1 Å thick, with its lowest 67% of atoms held.", "dft": "Plane-wave PAW DFT in our DFT code. Each adsorbed fragment and each step was calculated alone on a slab about 11 to 14 Å wide. Learned potentials proposed poses and paths, and rev-vdW-DF2 gave the structures and the adsorbates' harmonic vibrations. r²SCAN+rVV10, optB88-vdW and RPBE are single points on those. optB88-vdW is close kin to rev-vdW-DF2, so their agreement shows little. RPBE has no dispersion, and can leave a molecule unbound on those structures, which acts as a false barrier to its landing, so its kinetics means little for bulky precursors.", "network": "The steps were listed by rule: the loss of each ligand, the scissions of small fragments, chosen transfers of H and of ligands, and the ways to volatile products. A step outside that list may be faster. A metal complex or silane that any of our cycles doses is taken only in the pose in which it lands, even where a step makes it on the face. Some have a form that is lower by 0.2 to about 2 eV, so such a step can be far too slow. A larger ligand breaks down only by the one or two routes that a rough search with the learned potential PET-MAD found easiest, and takes H in one order. That choice matters: for one Ru precursor, adding other cycles' carbon fragments cut the growth 7 to 600 times, and the precursor's own deposition thousands of times.", "rates": "Harmonic transition-state theory, on the adsorbates' own modes less a saddle's lowest, with those under 50 cm⁻¹ raised to that, and ideal gases with their full entropy. There's no tunnelling, and equivalent paths count once. Diffusion and a molecule's landing in its adsorbed state are assumed to have no barrier. An atom joins or leaves a solid, with no barrier, as a bare adatom. On a flat face a lone one usually lies well above the solid, so the last ligand may leave more easily at a real step or island. A metal atom can also do so with one of the face's O, as at a kink, and in a further run with one halogen. Either can give etching, which may or may not be real. Where DFT's layers of a compound film's own elements, or of Al or Zn, gather into islands, atoms also pass straight between those and the solids, which can speed etching as well as growth, though a step's values are a lone adatom's. Other atoms first have to leave theirs.", "simulation": "Our own mean-field rate equations, with 15 sites a nm² and nothing fitted to measurements, ran from the clean face for up to 100 cycles. Residues can go on building up for thousands, so even a growth that isn't marked as still changing may later fall, or stop. By-products never return, one with a metal, Si or B but no C or H leaves no faster than its vapour pressure in that functional allows (where it isn't also a reactant, and the calculated solids and 100 Pa of O2 can make it up; RPBE's is often many powers of ten above the others', and can give false etching), and the face keeps its structure. In a cycle, residues stay on top and block the face, and a solid that their chemical potentials favour is only noted. The precursor was also run by itself, on the steps that all its cycles on this face share, and once more with its metal's carbides, nitrides, oxides and phosphides free to grow and one atomic layer of the film within reach. Any carbon of its own can also become graphite, with no barrier, in a third such run, and in no other. In those three its own O, and its N except on a nitride, are crowded as its other fragments are. No other solid has a surface of its own, so the model can miss the growth of an oxide that ends a real window. The cycles ended sooner only where they repeated exactly, or were very slow to integrate. Any others are marked as still changing if their deposit varied by over 5% plus 0.005 atoms a nm² in the last 30, unless they swing. A swing's mean can depend on the time steps. Bare foreign adatoms that are under 1e-20 a site name no solid, unless the face also holds islands of them, or bare carbon chains.", "crowding": "A fragment's binding weakens as in DFT's layers of it, or of one with the same two or more atoms other than H, and steeply beyond the densest, which a small cell can make too sharp for a large ligand. Any other, and NH3, is raised by the layer's spreading pressure times its van der Waals footprint, and if it's volatile by at most its binding. Any attraction in DFT's layers is left out, unless single atoms gather into islands. A gas with a calculated vapour pressure counts as volatile above 1e-4 Pa, a sharp switch that can itself start or stop the growth. Only this cycle's own layers lend their curves, so another cycle on this face may crowd the same fragment differently. A molecule that may lie on top of the layer takes almost no room, so one that evaporates slowly can pile up past a layer. A metal complex's saddle is raised as its reactants are, and any other by the mean of its two sides. There are no hydrogen bonds between unlike species, so NH3 and H2O are hindered too much. In 5678 of our rev-vdW-DF2 calculations of a fragment or a saddle in a layer of another, made after this rule was chosen, the mean rise was 0.52 eV, and 0.80 eV by this rule, whose mean error was 0.50 eV (77% of the rises' mean size). 40% of those layers were of O, CO, Cl or F, and 75% on pure metals. A full layer can jam, since a step's products need their whole size in it, which can give a false lack of growth. Growth can be very sensitive to those sizes: making one residue 7% smaller cut one cycle's a hundredfold, and giving fragments that differ only in H their own sizes, in place of one, moved some onsets by over 200 K, in several functionals alike. The model also assumes that H crowds only H, that bare metal atoms crowd only each other, that a co-reactant's own O, N, halogen, Si, B, Al or Zn species crowd only each other (but for O beside a halide or oxide precursor), and that all the rest crowd each other. In DFT's layers those groups do crowd each other. The assumption stands in for a real layer's defects and for reactions on top of it, so the groups' amounts can add up to more than a real face holds. One further run has a single group. Where a layer was calculated in two cells, and its lone fragment binds more strongly in the wider one than in the narrower, that gain is left out, as is any smaller repulsion."}, "checks_against_measurements": ["This model missed our pass mark against published processes (70% of each outcome right, and temperatures within 50 K, better than guessing their median and 75% in order). So did an earlier version, whose cases guided its changes. It ran at its own doses, on flat faces, and is fitted to no case, but wasn't built blind to any. Growth counted, self-limited or not, at any temperature that the paper tried, unless one foreign solid stayed favoured. The figures are rev-vdW-DF2's. Its new cases are too few for a pass. Of 6 processes that grew the metal, it grew it in 3, but all of those are just old cases with one more dose. In 6 that grew an oxide or a nitride, it grew no metal, but nothing else either. For 7 precursors, its temperatures of decomposition were a mean 219 K from the published ones (42% of the absolute temperature; +162 K with its sign), or 120 K (23%; +40 K) if their carbon can become graphite, against 85 K for guessing their median. Many of the published ones are only upper bounds, and one is disputed. On the old cases, which are no test of the changes, it grew the metal in 19 of the 24 that did (RPBE in 4, and rev-vdW-DF2 in 2 if every adsorbate crowds every other), and wrongly in 3 of the 11 that didn't. It was off by 78 K (16%; +58 K) in 18 lowest reported temperatures of growth, against 47 K for guessing, and by 267 K (50%; +255 K) in 8 of decomposition, or 126 K (24%; +37 K) with graphite, against 86 K. Temperatures outside 50 to 650 °C count as those ends, and without graphite 9 of the 15 precursors didn't decompose below 650 °C. Most of the processes that grew the metal burn the ligands of Ru, Rh or Ir, and none confirms the model's growth from a chloride, or of a silicide or an aluminide.", "Against the tabulated enthalpies of 26 whole reactions of 12 precursors (halides, carbonyls and RuO₄), for each molecule of precursor, the mean absolute error was 1.57 eV (47% of the mean size) in rev-vdW-DF2, 1.59 (47%) in r²SCAN+rVV10, 1.94 (57%) in optB88-vdW and 1.76 (52%) in RPBE. Every one was too far uphill in every method, so the methods' spread doesn't show this error. VASP repeated three of them in all but RPBE, and was a further 0.05 to 0.36 eV uphill (2% to 13% of the error). In rev-vdW-DF2, 93 differences between them of over 0.3 eV (5.1 on average) were 15% off, and 95% had the right sign. So rev-vdW-DF2 missed our pass mark (0.5 eV and 15%). For 3 that burn two precursors' ligands, the mean absolute error was 5.53 eV (8.9% of the mean size) in rev-vdW-DF2, 4.46 (7.1%) in r²SCAN+rVV10, 5.67 (9.1%) in optB88-vdW and 4.88 (7.8%) in RPBE. So rev-vdW-DF2 missed our pass mark (the same).", "Against 15 barriers of small molecules on Ru, Rh, Ir and NiAl, derived from measurements (three are those of functionals that match molecular beams, one of them RPBE), the mean absolute error was 0.41 eV (46% of the mean size) in rev-vdW-DF2, 0.50 (55%) in r²SCAN+rVV10, 0.35 (39%) in optB88-vdW and 0.16 (18%) in RPBE. On average rev-vdW-DF2 put the 7 from the gas 0.56 eV (77%) too low, the 5 splittings on the surface 0.29 eV (31%) too low and the 3 recombinations 0.28 eV (22%) too high. In rev-vdW-DF2, 29 differences between them of over 0.2 eV (0.87 on average) were 58% off, and 86% had the right sign. So rev-vdW-DF2 missed our pass mark (0.2 eV and 25%, with differences under 50% off and 85% right in sign). RPBE met it. Trends between faces are barely tested. No measured case had a halogen, a precursor or a large ligand, or was on Mo or a silicide.", "Against 9 binding energies of H, O and small molecules on Ru, Rh and Ir, derived from measurements, the mean absolute error was 0.33 eV (29% of the mean size) in rev-vdW-DF2, 0.49 (43%) in r²SCAN+rVV10, 0.33 (29%) in optB88-vdW and 0.29 (25%) in RPBE. In rev-vdW-DF2, all of them were too strong. RPBE's error is mostly that of NH₃ and two alkanes, which it binds too weakly or not at all. So rev-vdW-DF2 missed our pass mark (0.2 eV and 25%, with differences under 50% off and 85% right in sign). Trends between faces are barely tested. No measured case had a halogen, a precursor or a large ligand, or was on Mo or a compound."], "this_network": {"fragments": 65, "steps": {"with a saddle": 105, "with an estimated top": 1}, "layers": 17}, "how_steps_are_given": "Each functional's list is the reaction energy and the barrier (electronic, in eV), and log10 of the rate constant per second at 200, 300 and 400 °C. All are for the bare face, and count from reactants that lie apart, so crowding changes them. A rate is the constant times each reactant's coverage, and a landing's is for one site at its dose's pressure. The bonds and the prefactor are rev-vdW-DF2's, and the prefactor goes with the electronic barrier at 300 °C. The lists of fastest steps rank only scissions, chosen transfers and desorption, and not additions or most other reverse steps, which may be faster.", "cycle": {"simulation": "rev-vdW-DF2's at 225 °C", "outcome": "self-limited growth, with solid C favoured", "its last cycle's balance for each Ir atom, to two figures, without traces but with side reactions, which an endless supply of gas can make huge": "Ir(CH2CHCH2)(CO)3(g) + 4400 N2H4(g) → Ir(s) + 0.2 CH2CCH2(g) + 0.31 C2H4(g) + 0.87 C2H2(g) + 220 NHNH(g) + 3 CO(g) + 8100 H2(g) + 4000 N2(g) + 260 NH3(g)", "doubt": "On a real face they may stay, or react in another way.", "route": "One closed route along that cycle's net flows, for one unit of Ir. Others run beside it, so its net reaction needn't be the balance.", "net": {"reaction": "Ir(CH2CHCH2)(CO)3(g) + 1/4 N2H4(g) → Ir(s) + 3/2 C2H2(g) + 3 CO(g) + 3/2 H2(g) + 1/4 N2(g)", "electronic energy, and free energy at 200, 300 and 400 °C with each gas at 1 bar, in eV": {"rev-vdW-DF2": [5.25, 1.35, 0.66, -0.03], "r²SCAN+rVV10": [5.67, 1.76, 1.07, 0.38], "optB88-vdW": [5.07, 1.16, 0.47, -0.22], "RPBE": [4.93, 1.03, 0.34, -0.36]}, "agreement": "The functionals agree on the sign at 300 °C, where they differ by up to 0.73 eV, or 115% of its mean size.", "by_other_methods": {"about": "Enthalpy at 298 K, partly from measurement. The gases and the solid's free atoms are in each method, in Gaussians, with rev-vdW-DF2's vibrations. The atoms condense by their elements' measured enthalpies of sublimation (CRC Handbook, 2000), and a compound forms from its elements in rev-vdW-DF2. It has no spin–orbit coupling, whose lowering of a heavy atom would put deposition further downhill. No rate or simulation uses it. Against the tabulated enthalpies of 12 reductions of gaseous halides and oxides by H₂, the mean absolute error was 0.46 eV (20% of the mean size) in ωB97M-V, 0.55 (23%) in ωB97M(2) and 0.35 (15%) in CCSD(T). So ωB97M-V missed our pass mark (0.5 eV and 15%). On the 26 reactions by which the slabs' methods were checked, the mean absolute error was 0.72 eV (21% of the mean size) in ωB97M-V, 0.85 (25%) in ωB97M(2) and 0.32 (9.4%) in CCSD(T). On the 3 that burn ligands, the mean absolute error was 1.68 eV (2.7% of the mean size) in ωB97M-V, 1.68 (2.7%) in ωB97M(2) and 0.32 (2.1%) in CCSD(T) (on the 1 that gave a value). No scored case had Rh or Ir.", "enthalpy_at_25_°C_eV": {"CCSD(T)": 3.89, "ωB97M-V": 3.84, "ωB97M(2)": 4.63}}}, "doses": [{"dose": "Ir(CH2CHCH2)(CO)3", "sum": "Ir(CH2CHCH2)(CO)3(g) + 3 CH* → Ir(s) + 3/2 C2H2(g) + CHCHC* + 3 CO(g) + 3/2 H2(g)", "steps": [{"step": "Ir(CH2CHCH2)(CO)3(g) → Ir(CH2CHCH2)(CO)3*", "rev-vdW-DF2": [-3.91, 0.0, 3.7, 3.6, 3.6], "r²SCAN+rVV10": [-4.57, 0.0, 3.7, 3.6, 3.6], "optB88-vdW": [-3.78, 0.0, 3.7, 3.6, 3.6], "RPBE": [-1.8, 0.0, 3.7, 3.6, 3.6]}, {"step": "Ir(CH2CHCH2)(CO)3* → Ir(CH2CHCH2)(CO)2* + CO*, with no saddle by assumption", "note": "Many starts of Ir(CH2CHCH2)(CO)3* fell apart as they relaxed on the learned potential PET-MAD, so the simulation lets it split and rejoin with no saddle, beside any path that has one. DFT didn't test that.", "reaction_energy_eV": {"rev-vdW-DF2": -0.74, "r²SCAN+rVV10": -0.82, "optB88-vdW": -0.81, "RPBE": -1.06}}, {"step": "Ir(CH2CHCH2)(CO)2* → Ir(CH2CHCH2)(CO)* + CO*", "rev-vdW-DF2": [-0.3, 0.28, 10.2, 10.7, 11.1], "r²SCAN+rVV10": [-0.33, 0.27, 10.3, 10.8, 11.1], "optB88-vdW": [-0.31, 0.24, 10.5, 11.0, 11.3], "RPBE": [-0.46, 0.19, 11.1, 11.5, 11.7], "bonds_at_the_saddle": "Ir–C 3.12 Å", "log10_prefactor": 13.2}, {"step": "Ir(CH2CHCH2)(CO)* → Ir(CH2CHCH2)* + CO*", "rev-vdW-DF2": [-0.16, 0.22, 10.5, 10.9, 11.2], "r²SCAN+rVV10": [-0.19, 0.19, 10.8, 11.2, 11.4], "optB88-vdW": [-0.18, 0.19, 10.7, 11.1, 11.3], "RPBE": [-0.32, 0.18, 10.9, 11.2, 11.4], "bonds_at_the_saddle": "Ir–C 2.68 Å", "log10_prefactor": 12.8}, {"step": "Ir(CH2CHCH2)* → Ir(CH2CHCH)* + H*", "rev-vdW-DF2": [0.27, 0.88, 4.0, 5.5, 6.5], "r²SCAN+rVV10": [0.2, 0.84, 4.5, 5.8, 6.8], "optB88-vdW": [0.33, 0.98, 3.0, 4.6, 5.7], "RPBE": [0.59, 1.18, 0.8, 2.8, 4.2], "bonds_at_the_saddle": "C–H 1.45 Å", "log10_prefactor": 13.2}, {"step": "Ir(CH2CHCH)* → Ir* + CH2CHCH*", "rev-vdW-DF2": [0.17, 0.84, 3.4, 4.9, 6.0], "r²SCAN+rVV10": [0.16, 0.88, 3.0, 4.6, 5.7], "optB88-vdW": [0.22, 0.88, 3.0, 4.6, 5.7], "RPBE": [0.46, 1.17, 0.0, 2.1, 3.6], "bonds_at_the_saddle": "Ir–C 2.78 Å", "log10_prefactor": 12.3}, {"step": "CH2CHCH* → CH2CHC* + H*", "rev-vdW-DF2": [-0.2, 0.31, 10.7, 11.1, 11.4], "r²SCAN+rVV10": [-0.25, 0.27, 11.2, 11.5, 11.8], "optB88-vdW": [-0.16, 0.38, 10.0, 10.6, 11.0], "RPBE": [-0.17, 0.35, 10.4, 10.9, 11.2], "bonds_at_the_saddle": "C–H 1.50 Å", "log10_prefactor": 13.9}, {"step": "CH2CHC* → CHCHC* + H*", "rev-vdW-DF2": [0.11, 0.71, 6.8, 7.9, 8.7], "r²SCAN+rVV10": [0.0, 0.63, 7.6, 8.6, 9.3], "optB88-vdW": [0.18, 0.81, 5.6, 7.0, 7.9], "RPBE": [0.2, 0.8, 5.8, 7.1, 8.0], "bonds_at_the_saddle": "C–H 1.46 Å", "log10_prefactor": 14.1}, {"step": "CO* → CO(g)", "times": "3", "rev-vdW-DF2": [2.18, 2.18, -6.5, -2.7, 0.0], "r²SCAN+rVV10": [2.43, 2.43, -9.2, -4.8, -1.8], "optB88-vdW": [2.13, 2.13, -6.0, -2.3, 0.4], "RPBE": [1.8, 1.8, -2.5, 0.7, 2.9], "log10_prefactor": 16.5}, {"step": "2 CH* → C2H2*", "times": "3/2", "rev-vdW-DF2": [0.63, 1.26, -0.6, 1.8, 3.5], "r²SCAN+rVV10": [0.71, 1.31, -1.2, 1.3, 3.0], "optB88-vdW": [0.56, 1.23, -0.3, 2.0, 3.6], "RPBE": [0.58, 1.23, -0.3, 2.0, 3.6], "bonds_at_the_saddle": "C–C 2.33 Å", "log10_prefactor": 12.9}, {"step": "C2H2* → C2H2(g)", "times": "3/2", "rev-vdW-DF2": [3.06, 3.06, -14.7, -9.2, -5.3], "r²SCAN+rVV10": [3.38, 3.38, -18.1, -12.0, -7.7], "optB88-vdW": [2.89, 2.89, -13.0, -7.7, -4.0], "RPBE": [2.31, 2.31, -6.8, -2.6, 0.3], "log10_prefactor": 17.7}, {"step": "2 H* → H2*", "times": "3/2", "rev-vdW-DF2": [0.96, 1.01, 4.0, 6.0, 7.3], "r²SCAN+rVV10": [1.18, 1.19, 2.2, 4.4, 6.0], "optB88-vdW": [0.88, 0.95, 4.7, 6.5, 7.8], "RPBE": [0.77, 0.93, 4.9, 6.7, 7.9], "bonds_at_the_saddle": "H–H 0.76 Å", "log10_prefactor": 14.9}, {"step": "H2* → H2(g)", "times": "3/2", "rev-vdW-DF2": [0.05, 0.05, 11.1, 11.0, 11.0], "r²SCAN+rVV10": [0.06, 0.06, 11.0, 10.9, 10.9], "optB88-vdW": [0.06, 0.06, 11.0, 10.9, 10.9], "RPBE": [-0.02, 0.0, 11.8, 11.6, 11.5], "log10_prefactor": 11.4}, {"step": "Ir* → Ir(s)", "reaction_energy_eV": {"rev-vdW-DF2": -1.83, "r²SCAN+rVV10": -1.93, "optB88-vdW": -1.73, "RPBE": -1.72}}]}, {"dose": "N2H4", "sum": "1/4 N2H4(g) + CHCHC* → 1/4 N2(g) + 3 CH*", "steps": [{"step": "N2H4(g) → N2H4*", "times": "1/4", "rev-vdW-DF2": [-1.73, 0.0, 5.2, 5.1, 5.1], "r²SCAN+rVV10": [-1.99, 0.0, 5.2, 5.1, 5.1], "optB88-vdW": [-1.65, 0.0, 5.2, 5.1, 5.1], "RPBE": [-0.74, 0.0, 5.2, 5.1, 5.1]}, {"step": "N2H4* → NH2NH* + H*", "times": "1/4", "rev-vdW-DF2": [-0.33, 0.69, 7.1, 8.1, 8.8], "r²SCAN+rVV10": [-0.4, 0.74, 6.6, 7.7, 8.4], "optB88-vdW": [-0.3, 0.71, 6.9, 7.9, 8.6], "RPBE": [-0.24, 0.72, 6.8, 7.8, 8.5], "bonds_at_the_saddle": "N–H 1.47 Å", "log10_prefactor": 14.1}, {"step": "NH2NH* → NHNH* + H*", "times": "1/4", "rev-vdW-DF2": [0.25, 1.05, 4.2, 5.8, 7.0], "r²SCAN+rVV10": [0.28, 1.14, 3.2, 5.0, 6.3], "optB88-vdW": [0.23, 1.08, 3.9, 5.6, 6.8], "RPBE": [0.18, 1.09, 3.8, 5.5, 6.7], "bonds_at_the_saddle": "N–H 1.48 Å", "log10_prefactor": 15.1}, {"step": "NHNH* → NHN* + H*", "times": "1/4", "rev-vdW-DF2": [-0.06, 0.87, 5.4, 6.8, 7.7], "r²SCAN+rVV10": [-0.12, 0.9, 5.1, 6.5, 7.5], "optB88-vdW": [-0.09, 0.88, 5.3, 6.7, 7.6], "RPBE": [-0.11, 0.89, 5.2, 6.5, 7.5], "bonds_at_the_saddle": "N–H 1.34 Å", "log10_prefactor": 14.4}, {"step": "NHN* → N2* + H*", "times": "1/4", "rev-vdW-DF2": [-0.97, 0.66, 7.2, 8.3, 9.1], "r²SCAN+rVV10": [-1.08, 0.76, 6.1, 7.5, 8.4], "optB88-vdW": [-1.01, 0.64, 7.4, 8.5, 9.3], "RPBE": [-1.17, 0.51, 8.8, 9.7, 10.3], "bonds_at_the_saddle": "N–H 1.07 Å", "log10_prefactor": 14.2}, {"step": "N2* → N2(g)", "times": "1/4", "rev-vdW-DF2": [0.62, 0.62, 9.5, 10.5, 11.2], "r²SCAN+rVV10": [0.77, 0.77, 8.0, 9.3, 10.1], "optB88-vdW": [0.6, 0.6, 9.8, 10.8, 11.4], "RPBE": [0.18, 0.18, 13.0, 13.1, 13.1], "log10_prefactor": 16.0}, {"step": "CHCHC* + H* → CH2CHC*", "rev-vdW-DF2": [-0.11, 0.59, 6.6, 7.7, 8.4], "r²SCAN+rVV10": [0.0, 0.63, 6.2, 7.4, 8.2], "optB88-vdW": [-0.18, 0.63, 6.2, 7.3, 8.2], "RPBE": [-0.2, 0.6, 6.5, 7.6, 8.4], "bonds_at_the_saddle": "C–H 1.46 Å", "log10_prefactor": 12.9}, {"step": "CH2CHC* + H* → CH2CHCH*", "rev-vdW-DF2": [0.2, 0.51, 7.6, 8.5, 9.2], "r²SCAN+rVV10": [0.25, 0.52, 7.5, 8.5, 9.1], "optB88-vdW": [0.16, 0.54, 7.3, 8.3, 9.0], "RPBE": [0.17, 0.51, 7.6, 8.5, 9.2], "bonds_at_the_saddle": "C–H 1.50 Å", "log10_prefactor": 13.0}, {"step": "CH2CHCH* + H* → CH2CHCH2*", "rev-vdW-DF2": [0.1, 0.58, 6.6, 7.7, 8.5], "r²SCAN+rVV10": [0.18, 0.61, 6.3, 7.4, 8.2], "optB88-vdW": [0.02, 0.6, 6.3, 7.5, 8.3], "RPBE": [0.01, 0.58, 6.6, 7.7, 8.4], "bonds_at_the_saddle": "C–H 1.47 Å", "log10_prefactor": 12.8}, {"step": "CH2CHCH2* → CH2CCH2* + H*", "rev-vdW-DF2": [-0.05, 0.4, 9.6, 10.1, 10.5], "r²SCAN+rVV10": [-0.11, 0.35, 10.1, 10.6, 10.9], "optB88-vdW": [0.02, 0.51, 8.5, 9.2, 9.7], "RPBE": [0.02, 0.49, 8.7, 9.4, 9.8], "bonds_at_the_saddle": "C–H 1.49 Å", "log10_prefactor": 13.6}, {"step": "CH2CCH2* → CH2CCH* + H*", "rev-vdW-DF2": [-0.16, 0.41, 9.6, 10.2, 10.6], "r²SCAN+rVV10": [-0.2, 0.37, 10.0, 10.5, 10.8], "optB88-vdW": [-0.1, 0.5, 8.6, 9.3, 9.8], "RPBE": [-0.1, 0.47, 8.9, 9.6, 10.1], "bonds_at_the_saddle": "C–H 1.45 Å", "log10_prefactor": 13.7}, {"step": "CH2CCH* → CH2C* + CH*", "rev-vdW-DF2": [-0.63, 0.81, 4.8, 6.3, 7.3], "r²SCAN+rVV10": [-0.77, 0.75, 5.4, 6.8, 7.7], "optB88-vdW": [-0.58, 0.85, 4.3, 5.9, 7.0], "RPBE": [-0.63, 0.81, 4.8, 6.3, 7.3], "bonds_at_the_saddle": "C–C 2.22 Å", "log10_prefactor": 13.4}, {"step": "CH2C* + H* → CH2CH*", "rev-vdW-DF2": [0.45, 0.62, 6.2, 7.3, 8.1], "r²SCAN+rVV10": [0.6, 0.64, 5.5, 6.8, 7.7], "optB88-vdW": [0.39, 0.65, 6.0, 7.1, 8.0], "RPBE": [0.42, 0.62, 6.3, 7.4, 8.2], "bonds_at_the_saddle": "C–H 1.39 Å", "log10_prefactor": 12.8}, {"step": "CH2CH* → C2H2* + H*", "rev-vdW-DF2": [-0.35, 0.32, 10.6, 11.1, 11.4], "r²SCAN+rVV10": [-0.48, 0.21, 11.8, 12.0, 12.2], "optB88-vdW": [-0.29, 0.42, 9.5, 10.2, 10.6], "RPBE": [-0.29, 0.38, 10.0, 10.5, 10.9], "bonds_at_the_saddle": "C–H 1.37 Å", "log10_prefactor": 13.8}, {"step": "C2H2* → 2 CH*", "rev-vdW-DF2": [-0.63, 0.63, 6.7, 7.7, 8.5], "r²SCAN+rVV10": [-0.71, 0.61, 6.9, 7.9, 8.7], "optB88-vdW": [-0.56, 0.67, 6.2, 7.4, 8.2], "RPBE": [-0.58, 0.66, 6.4, 7.5, 8.3], "bonds_at_the_saddle": "C–C 2.33 Å", "log10_prefactor": 13.3}]}]}, "competing_reactions": {"fastest_steps_of_each_reactant_and_ligand": {"Ir(CH2CHCH2)(CO)3*": [{"step": "Ir(CH2CHCH2)(CO)3* → Ir(CH2CHCH2)(CO)2* + CO*", "rev-vdW-DF2": [-0.74, 0.07, 12.3, 12.5, 12.6], "r²SCAN+rVV10": [-0.82, 0.09, 12.2, 12.3, 12.4], "optB88-vdW": [-0.81, 0.05, 12.5, 12.6, 12.7], "RPBE": [-1.06, 0.0, 13.0, 13.1, 13.1], "bonds_at_the_saddle": "Ir–O 2.81 Å", "log10_prefactor": 13.1}, {"step": "Ir(CH2CHCH2)(CO)3* → Ir(CH2CCH2)(CO)3* + H*", "rev-vdW-DF2": [-0.28, 0.44, 10.2, 10.7, 11.2], "r²SCAN+rVV10": [-0.32, 0.4, 10.6, 11.1, 11.5], "optB88-vdW": [-0.25, 0.51, 9.4, 10.1, 10.6], "RPBE": [-0.18, 0.52, 9.3, 10.0, 10.6], "bonds_at_the_saddle": "C–H 1.44 Å", "log10_prefactor": 14.6}, {"step": "Ir(CH2CHCH2)(CO)3* → Ir(CH2CHCH)(CO)3* + H*", "rev-vdW-DF2": [0.03, 0.66, 7.8, 8.8, 9.5], "r²SCAN+rVV10": [-0.03, 0.59, 8.5, 9.4, 10.0], "optB88-vdW": [0.04, 0.77, 6.6, 7.8, 8.6], "RPBE": [0.11, 0.83, 6.0, 7.2, 8.2], "bonds_at_the_saddle": "C–H 1.47 Å", "log10_prefactor": 14.5}, {"step": "Ir(CH2CHCH2)(CO)3* → Ir(CH2CHCH2)(CO)3(g)", "rev-vdW-DF2": [3.91, 3.91, -20.9, -13.8, -8.8], "r²SCAN+rVV10": [4.57, 4.57, -27.9, -19.6, -13.7], "optB88-vdW": [3.78, 3.78, -19.6, -12.7, -7.8], "RPBE": [1.8, 1.8, 1.6, 4.8, 7.0], "log10_prefactor": 20.6}], "N2H4*": [{"step": "N2H4* → 2 NH2*", "rev-vdW-DF2": [-1.17, 0.23, 11.1, 11.4, 11.6], "r²SCAN+rVV10": [-1.27, 0.32, 10.1, 10.6, 10.9], "optB88-vdW": [-1.18, 0.18, 11.5, 11.8, 12.0], "RPBE": [-1.12, 0.2, 11.4, 11.6, 11.8], "bonds_at_the_saddle": "N–N 1.89 Å", "log10_prefactor": 13.4}, {"step": "N2H4* → NH2NH* + H*", "values": "as above"}, {"step": "N2H4* → N2H4(g)", "rev-vdW-DF2": [1.73, 1.73, -0.2, 2.8, 4.9], "r²SCAN+rVV10": [1.99, 1.99, -3.1, 0.4, 2.9], "optB88-vdW": [1.65, 1.65, 0.6, 3.5, 5.4], "RPBE": [0.74, 0.74, 10.3, 11.4, 12.2], "log10_prefactor": 18.0}], "CH2CHCH2*": [{"step": "CH2CHCH2* → CH2CCH2* + H*", "values": "as above"}, {"step": "CH2CHCH2* → CH2CHCH* + H*", "rev-vdW-DF2": [-0.1, 0.47, 8.6, 9.2, 9.7], "r²SCAN+rVV10": [-0.18, 0.43, 9.0, 9.6, 10.0], "optB88-vdW": [-0.02, 0.59, 7.3, 8.2, 8.8], "RPBE": [-0.01, 0.57, 7.5, 8.3, 8.9], "bonds_at_the_saddle": "C–H 1.47 Å", "log10_prefactor": 13.3}], "CO*": [{"step": "CO* → CO(g)", "values": "as above"}, {"step": "CO* → C* + O*", "rev-vdW-DF2": [1.25, 3.12, -20.5, -14.8, -10.8], "r²SCAN+rVV10": [1.18, 3.24, -21.8, -15.9, -11.8], "optB88-vdW": [1.36, 3.23, -21.7, -15.8, -11.7], "RPBE": [1.66, 3.49, -24.5, -18.1, -13.6], "bonds_at_the_saddle": "C–O 1.82 Å", "log10_prefactor": 12.6}]}, "the_precursor_alone": {"about": "One dose and purge of the precursor on the clean face at 400 °C, in rev-vdW-DF2's simulation.", "gases_given_off_less_taken_up_per_nm2": {"CO(g)": 3800, "C2H2(g)": 1600, "Ir(CH2CHCH2)(CO)3(g)": -1300, "H2(g)": 1200, "CH2CCH2(g)": 240, "C2H4(g)": 0.15}, "left_on_each_nm2": {"C*": 0.86, "C2*": 0.42, "CHC*": 0.088}, "one_of_its_routes": "Ir(CH2CHCH2)(CO)3(g) → Ir(s) + 3/2 C2H2(g) + 3 CO(g) + H2(g)", "steps": [{"step": "Ir(CH2CHCH2)(CO)3(g) → Ir(CH2CHCH2)(CO)3*", "values": "as above"}, {"step": "Ir(CH2CHCH2)(CO)3* → Ir(CH2CHCH2)(CO)2* + CO*, with no saddle by assumption", "values": "as above"}, {"step": "Ir(CH2CHCH2)(CO)2* → Ir(CH2CHCH2)(CO)* + CO*", "values": "as above"}, {"step": "Ir(CH2CHCH2)(CO)* → Ir(CH2CHCH2)* + CO*", "values": "as above"}, {"step": "Ir(CH2CHCH2)* → Ir(CH2CHCH)* + H*", "values": "as above"}, {"step": "Ir(CH2CHCH)* → Ir* + CH2CHCH*", "values": "as above"}, {"step": "CH2CHCH* → CH2CHC* + H*", "values": "as above"}, {"step": "CH2CHC* → CHCHC* + H*", "values": "as above"}, {"step": "CHCHC* → CHC* + CH*", "rev-vdW-DF2": [0.0, 1.27, 0.6, 2.9, 4.5], "r²SCAN+rVV10": [-0.08, 1.32, 0.2, 2.5, 4.1], "optB88-vdW": [0.05, 1.3, 0.4, 2.7, 4.3], "RPBE": [0.01, 1.29, 0.5, 2.8, 4.4], "bonds_at_the_saddle": "C–C 2.00 Å", "log10_prefactor": 14.1}, {"step": "CHC* + H* → C2H2*", "rev-vdW-DF2": [-0.56, 0.78, 5.0, 6.4, 7.4], "r²SCAN+rVV10": [-0.46, 0.82, 4.5, 6.0, 7.1], "optB88-vdW": [-0.61, 0.83, 4.4, 5.9, 7.0], "RPBE": [-0.61, 0.81, 4.7, 6.1, 7.1], "bonds_at_the_saddle": "C–H 1.48 Å", "log10_prefactor": 13.2}, {"step": "CO* → CO(g)", "times": "3", "values": "as above"}, {"step": "2 CH* → C2H2*", "times": "1/2", "values": "as above"}, {"step": "C2H2* → C2H2(g)", "times": "3/2", "values": "as above"}, {"step": "2 H* → H2*", "values": "as above"}, {"step": "H2* → H2(g)", "values": "as above"}, {"step": "Ir* → Ir(s)", "values": "as above"}]}, "by_thermodynamics": {"about": "Each reactant's most favourable overall reaction by itself or with the film, whatever its rate, among the calculated solids and this network's gases, by rev-vdW-DF2's free energy at 300 °C.", "Ir(CH2CHCH2)(CO)3": {"reaction": "Ir(CH2CHCH2)(CO)3(g) → Ir(s) + 13/4 C(s) + 3/2 CO2(g) + 5/4 CH4(g)", "electronic energy, and free energy at 200, 300 and 400 °C with each gas at 1 bar, in eV": {"rev-vdW-DF2": [-3.53, -4.22, -4.36, -4.49], "r²SCAN+rVV10": [-3.64, -4.33, -4.47, -4.6], "optB88-vdW": [-3.45, -4.14, -4.28, -4.41], "RPBE": [-2.73, -3.43, -3.56, -3.69]}, "agreement": "The functionals agree on the sign at 300 °C, where they differ by up to 0.91 eV, or 22% of its mean size."}, "N2H4": {"reaction": "N2H4(g) → 2 H2(g) + N2(g)", "electronic energy, and free energy at 200, 300 and 400 °C with each gas at 1 bar, in eV": {"rev-vdW-DF2": [-0.21, -1.88, -2.13, -2.38], "r²SCAN+rVV10": [-0.06, -1.73, -1.98, -2.23], "optB88-vdW": [-0.34, -2.0, -2.25, -2.51], "RPBE": [-0.4, -2.07, -2.32, -2.57]}, "agreement": "The functionals agree on the sign at 300 °C, where they differ by up to 0.34 eV, or 16% of its mean size."}}, "decomposition_in_the_gas": {"method": "Single points in Gaussian bases in our DFT code, on PBE0-D3(BJ) structures, for the single steps that a search with the learned potential OrbMol-v2 found likeliest. Saddles have transition-state theory's rates, and bonds that break without one a ceiling, from rejoining at every collision. Surfaces, chains and routes of several steps aren't counted, and can be far faster. Against 5 measured rates of silanes' and aluminium alkyls' eliminations at high pressure, the rates were off by a mean factor of 18.1 in ωB97M-V, 19.8 in PBE0-D3(BJ) and 86.0 in r²SCAN-D4. So ωB97M-V missed our pass mark (tenfold, with differences under 50% off and 85% right in sign). No transition metal's rate was checked, nor the slowing at low pressure. These rates aren't in the simulation.", "Ir(CH2CHCH2)(CO)3": {"fastest_at_400_°C": "Ir(CH2CHCH2)(CO)3 → Ir(CH2CHCH2)(CO)2 + CO", "log10 of a ceiling on the calculated channels' forward rate per second at 200, 300 and 400 °C": {"ωB97M-V": [6.3, 6.6, 6.7], "PBE0-D3(BJ)": [5.6, 6.2, 6.6], "r²SCAN-D4": [5.3, 6.1, 6.5], "ωB97M(2)": [5.9, 6.4, 6.7], "CCSD(T)": [6.3, 6.7, 6.7]}}, "N2H4": {"fastest_at_400_°C": "N2H4 → 2 NH2", "doubts": ["The total lacks N2H4 → NHNH + H2, which has no rate but may be faster."], "log10 of a ceiling on the calculated channels' forward rate per second at 200, 300 and 400 °C": {"ωB97M-V": [-16.7, -11.6, -8.0], "PBE0-D3(BJ)": [-16.1, -11.1, -7.6], "r²SCAN-D4": [-13.5, -9.0, -5.9], "ωB97M(2)": [-16.8, -11.7, -8.1], "CCSD(T)": [-15.6, -10.7, -7.3]}}}}, "simulated_growth": {"about": "Simulated every 25 °C. Growth is the metal's atoms a nm² in the last cycle, and counts from 0.15. It's unlimited, as in chemical vapour deposition, if it's over 30 or if a dose of the precursor by itself still deposits over a quarter as much after 200 to 1,900 s of it, on the shared steps, which lack any traps or routes that this cycle's add. That deposit may then still be changing, by tenfold or more. What one reactant deposits otherwise is named at about that share, and etching is a net loss of the metal. Such rates assume an endless supply of gas. Self-limited growth needn't be saturated, since the cycle may clear the residues that stop a reactant by itself. A window is where growth is self-limited, the metal's share of the deposit is within 9 at.% of the film's, the precursor doesn't go on depositing with its residues, and no foreign solid is named. One is named only if it's favoured at the end of every dose (in unlimited growth, of the precursor's), among the elements and the incomplete set of compounds, nearly all binary, that were calculated. The face also has to hold over one atom a nm² of each of its foreign elements, even if only in whole ligands, so a solid may be favoured within a window too. Of several, the one that gains most for each of its atoms is named, though another may be more stable. All four functionals put every checked deposition from a halide, a carbonyl or RuO4 too far uphill, by about half of its enthalpy's mean size, so a lack of growth, or etching, may be false even where they agree.", "doubt": "The precursor's carbon has no sink in the model's main runs, so any that stays shuts the face, and limits the growth by assumption. A lack of deposition by the precursor alone, or a window's upper end, is therefore no sign that it's stable. In the other limit, if its carbon can also become graphite with no barrier, which may be too easy, the precursor alone first goes on depositing at 75 °C in rev-vdW-DF2. Only thresholds tell the two apart, so it may still rise in step with the dose. Near or below the simulated amounts of NH*, DFT's layers rebuild the face or react, so their saturation is unsure, and a real face may go on reacting.", "rev-vdW-DF2": {"outcomes": {"50 °C": "no growth of Ir, with solid C favoured", "75 to 175 °C": "unlimited growth, with solid C favoured", "275 to 650 °C": "unlimited growth, with solid C favoured"}, "°C": [200, 250, 300, 350, 400], "Ir in a cycle": [1300], "Ir from the precursor alone, with no sink for its carbon": [140, 1300], "Ir from the precursor alone, if its residues can form solids, and its carbon graphite, with no barrier": [1400], "still_changing_in_the_last_cycle": "125 °C", "C left in broken ligands by its first dose": [11, 10], "at_50_°C_where_the_cycles_give_no_growth": {"most_limiting_step": "Ir(CO)* → Ir* + CO*, in the dose and purge of N2H4. Its barrier on the bare face is 0.48 eV. Made ten times faster both ways, it raises the growth a few cycles later from 0.0056 to 0.025, the most of 2 tried that pile up no residue. Over the last 20 of 200 more cycles the mean growth is 0.017 with that haste, and 0.0065 without. It makes a bare adatom, which real growth may not need."}}, "r²SCAN+rVV10": {"outcomes": {"100 to 125 °C": "no growth of Ir, with solid C favoured", "150 to 200 °C": "unlimited growth, with solid C favoured", "300 to 650 °C": "unlimited growth, with solid C favoured"}, "°C": [200, 250, 300, 350, 400], "Ir in a cycle": [220], "Ir from the precursor alone, with no sink for its carbon": [2.0, 22, 210], "Ir from the precursor alone, if its residues can form solids, and its carbon graphite, with no barrier": [5.5, 110, 220], "earlier_cycles_that_did_grow_where_the_last_doesn't,_if_ten_or_more": {"125 °C": 30}, "at_125_°C_where_the_cycles_give_no_growth": {"most_limiting_step": "Ir(CH2CCH2)(CO)3* → Ir(CO)3* + CH2CCH2*, in the dose and purge of Ir(CH2CHCH2)(CO)3. Its barrier on the bare face is 0.96 eV. Made ten times faster both ways, it raises the growth a few cycles later from 0.079 to 0.21, the most of 29 tried that pile up no residue. Over the last 20 of 200 more cycles the mean growth is 0.41 with that haste, and 0.079 without."}}, "optB88-vdW": {"outcomes": {"50 °C": "no growth of Ir, with solid C favoured", "75 to 100 °C": "unlimited growth, with solid C favoured", "250 to 650 °C": "unlimited growth, with solid C favoured"}, "°C": [200, 250, 300, 350, 400], "Ir in a cycle": [1400], "Ir from the precursor alone, with no sink for its carbon": [170, 1400], "Ir from the precursor alone, if its residues can form solids, and its carbon graphite, with no barrier": [1400], "C left in broken ligands by its first dose": [11, 9.3], "at_50_°C_where_the_cycles_give_no_growth": {"most_limiting_step": "Ir(CO)* → Ir* + CO*, in the dose and purge of N2H4. Its barrier on the bare face is 0.52 eV. Made ten times faster both ways, it raises the growth a few cycles later from 0.025 to 0.072, the most of 17 tried that pile up no residue. Over the last 20 of 200 more cycles the mean growth is 0.065 with that haste, and 0.025 without. It makes a bare adatom, which real growth may not need."}}, "RPBE": {"outcomes": {"50 °C": "no growth of Ir", "75 to 150 °C": "no growth of Ir, with solid C favoured", "175 °C": "self-limited growth, with solid C favoured", "200 to 650 °C": "unlimited growth, with solid C favoured"}, "°C": [200, 250, 300, 350, 400], "Ir in a cycle": [0, 0.018, 1.5, 6.1, 41, 340, 1900], "Ir from the precursor alone, with no sink for its carbon": [0, 0, 0.46, 5.9, 41, 340, 1900], "Ir from the precursor alone, if its residues can form solids, and its carbon graphite, with no barrier": [0, 0, 0.48, 6.0, 40, 360, 2300], "C left in broken ligands by its first dose": [0, 0.75, 5.5, 4.0, 3.9], "at_150_°C_where_the_cycles_give_no_growth": {"left_on_each_nm2": {"N*": 5.7, "Ir(CH2CHCH2)*": 3.8, "CHCHC*": 0.16}, "most_limiting_step": "Ir(CH2CHCH2)* → Ir(CH2CCH2)* + H*, in the dose and purge of N2H4. Its barrier on the bare face is 1.42 eV. Made ten times faster both ways, it raises the growth a few cycles later from 0.018 to 0.045, the most of 18 tried that pile up no residue. Over the last 20 of 200 more cycles the mean growth is 0.042 with that haste, and 0.019 without."}}, "rev-vdW-DF2, if every adsorbate crowds every other": {"50 to 125 °C": "no growth of Ir", "150 to 650 °C": "unlimited growth, with solid C favoured"}}, "one_simulated_cycle": {"about": "Only the largest amounts are given.", "doses": [{"dose": "Ir(CH2CHCH2)(CO)3", "gases_given_off_less_taken_up": {"CO(g)": 8.8, "H2(g)": 4.0, "CH2CCH2(g)": 0.31, "N2(g)": 0.088, "HCN(g)": 0.018}, "left_after_its_purge": {"N*": 6.8, "CHCHC*": 4.1, "CH*": 0.2}}, {"dose": "N2H4", "gases_given_off_less_taken_up": {"H2(g)": 24000, "N2H4(g)": -13000, "N2(g)": 12000, "NH3(g)": 760, "NHNH(g)": 640, "C2H4(g)": 0.92, "CH2CCH2(g)": 0.28}, "left_after_its_purge": {"CHCHC*": 1.7, "CH2C*": 0.052}}]}, "simulated_window_up_to_400_°C": {"rev-vdW-DF2": "none", "r²SCAN+rVV10": "none", "optB88-vdW": "none", "RPBE": "none", "agreement": "No functional has one.", "rev-vdW-DF2, if every adsorbate crowds every other": "none", "self-limited growth, without the window's other conditions": {"rev-vdW-DF2": "200 to 250 °C", "r²SCAN+rVV10": "225 to 275 °C", "optB88-vdW": "125 to 225 °C", "RPBE": "175 °C"}}}